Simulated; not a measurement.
{"formula": "Pb4Zr3TiO12", "space_group": "I4mm", "property": "shifts of the vibrations at Γ with pressure", "method": {"name": "harmonic modes at Γ, from force constants by perturbation theory in r²SCAN, in cells with 2% less and more volume, with the shape and atoms relaxed", "program": "The DFT code, with our own scripts for the modes and their slopes", "known_error": "In our tests on 14 insulators without moments, half of 62 measured slopes, all under 10 cm⁻¹ per GPa, were met within 0.4, and nine in ten within 1.1."}, "notes": ["A Grüneisen parameter is −d ln ν/d ln V, and a slope is that times the frequency over the bulk modulus, both at zero pressure and 0 K.", "A line whose frequency is imaginary or zero is given no shift.", "Under 50 cm⁻¹ neither a Grüneisen parameter nor a slope counts as a value, since a small error in the forces can change them much.", "In our tests, two codes' Grüneisen parameters differed by up to 0.15 for lines above 170 cm⁻¹, and mostly by up to 0.4 for those from 90 to 150, and none under 90 was compared. For a line near 90 cm⁻¹ that pressure softens fast, they were −5.9 and −4.4.", "Polar modes are taken at their transverse frequencies.", "A negative frequency is an imaginary one.", "The vibrations are calculated without spin–orbit coupling, which can shift them with such heavy atoms.", "The remaining notes are on the crystal's structure and ground state.", "The gap in r²SCAN is typically 20 to 30% too narrow, by our tests.", "With spin–orbit coupling a gap in r²SCAN is usually too narrow, so it needn't be nearer the real one than the gap without."], "caution": "Some of these results are doubtful; see the notes after them.", "values": {"highest_mode_slope_cm-1_per_GPa": 3.2, "highest_mode_gruneisen_parameter": 0.43, "least_gruneisen_parameter_of_modes_from_50_cm-1": null, "modes": [{"frequency_cm-1": -60, "symmetry": "E", "allowed_in": "Raman and infrared", "gruneisen_parameter": null, "slope_cm-1_per_GPa": null, "kinetic_energy_and_motion": "O 68%, Pb 26%"}, {"frequency_cm-1": -17, "symmetry": "A2", "allowed_in": "neither Raman nor infrared", "gruneisen_parameter": null, "slope_cm-1_per_GPa": null, "kinetic_energy_and_motion": "O 73%, Pb 27%"}, {"frequency_cm-1": -16, "symmetry": "E", "allowed_in": "Raman and infrared", "gruneisen_parameter": null, "slope_cm-1_per_GPa": null, "kinetic_energy_and_motion": "Pb 63%, O 31%"}, {"frequency_cm-1": 38, "symmetry": "B2", "allowed_in": "Raman", "gruneisen_parameter": null, "slope_cm-1_per_GPa": null, "kinetic_energy_and_motion": "Pb 100%"}, {"frequency_cm-1": 53, "symmetry": "E", "allowed_in": "Raman and infrared", "gruneisen_parameter": -11.5, "slope_cm-1_per_GPa": -5.4, "kinetic_energy_and_motion": "O 49%, Pb 45%"}, {"frequency_cm-1": 54, "symmetry": "A1", "allowed_in": "Raman and infrared", "gruneisen_parameter": 0.5, "slope_cm-1_per_GPa": 0.3, "kinetic_energy_and_motion": "Pb 90%"}, {"frequency_cm-1": 58, "symmetry": "B1", "allowed_in": "Raman", "gruneisen_parameter": 2.1, "slope_cm-1_per_GPa": 1.1, "kinetic_energy_and_motion": "Pb 92%"}, {"frequency_cm-1": 58, "symmetry": "A2", "allowed_in": "neither Raman nor infrared", "gruneisen_parameter": -5.7, "slope_cm-1_per_GPa": -3.0, "kinetic_energy_and_motion": "Pb 73%, O 27%"}, {"frequency_cm-1": 71, "symmetry": "E", "allowed_in": "Raman and infrared", "gruneisen_parameter": -1.2, "slope_cm-1_per_GPa": -0.8, "kinetic_energy_and_motion": "Pb 84%"}, {"frequency_cm-1": 78, "symmetry": "B2", "allowed_in": "Raman", "gruneisen_parameter": -0.2, "slope_cm-1_per_GPa": -0.2, "kinetic_energy_and_motion": "Pb 100%"}, {"frequency_cm-1": 144, "symmetry": "A1", "allowed_in": "Raman and infrared", "gruneisen_parameter": 0.1, "slope_cm-1_per_GPa": 0.1, "kinetic_energy_and_motion": "Zr 39%, Pb 37%, O 23%"}, {"frequency_cm-1": 148, "symmetry": "E", "allowed_in": "Raman and infrared", "gruneisen_parameter": -0.1, "slope_cm-1_per_GPa": -0.1, "kinetic_energy_and_motion": "Zr 76%, Ti 17%"}, {"frequency_cm-1": 168, "symmetry": "A1", "allowed_in": "Raman and infrared", "gruneisen_parameter": 0.3, "slope_cm-1_per_GPa": 0.4, "kinetic_energy_and_motion": "Zr 84%"}, {"frequency_cm-1": 189, "symmetry": "E", "allowed_in": "Raman and infrared", "gruneisen_parameter": -0.96, "slope_cm-1_per_GPa": -1.6, "kinetic_energy_and_motion": "O 53%, Zr 34%"}, {"frequency_cm-1": 194, "symmetry": "E", "allowed_in": "Raman and infrared", "gruneisen_parameter": 0.45, "slope_cm-1_per_GPa": 0.8, "kinetic_energy_and_motion": "O 83%"}, {"frequency_cm-1": 205, "symmetry": "A1", "allowed_in": "Raman and infrared", "gruneisen_parameter": 2.04, "slope_cm-1_per_GPa": 3.7, "kinetic_energy_and_motion": "O 46%, Ti 40%; shifts TiO₅ groups"}, {"frequency_cm-1": 215, "symmetry": "B1", "allowed_in": "Raman", "gruneisen_parameter": 3.19, "slope_cm-1_per_GPa": 6.1, "kinetic_energy_and_motion": "Zr 53%, O 42%"}, {"frequency_cm-1": 219, "symmetry": "E", "allowed_in": "Raman and infrared", "gruneisen_parameter": 0.07, "slope_cm-1_per_GPa": 0.1, "kinetic_energy_and_motion": "O 76%, Zr 21%"}, {"frequency_cm-1": 252, "symmetry": "E", "allowed_in": "Raman and infrared", "gruneisen_parameter": 0.58, "slope_cm-1_per_GPa": 1.3, "kinetic_energy_and_motion": "O 93%"}, {"frequency_cm-1": 254, "symmetry": "E", "allowed_in": "Raman and infrared", "gruneisen_parameter": -0.34, "slope_cm-1_per_GPa": -0.8, "kinetic_energy_and_motion": "O 79%"}, {"frequency_cm-1": 276, "symmetry": "A2", "allowed_in": "neither Raman nor infrared", "gruneisen_parameter": -0.41, "slope_cm-1_per_GPa": -1.0, "kinetic_energy_and_motion": "O 100%; turns TiO₅ groups"}, {"frequency_cm-1": 276, "symmetry": "B1", "allowed_in": "Raman", "gruneisen_parameter": 0.02, "slope_cm-1_per_GPa": 0.1, "kinetic_energy_and_motion": "O 91%"}, {"frequency_cm-1": 280, "symmetry": "E", "allowed_in": "Raman and infrared", "gruneisen_parameter": 0.13, "slope_cm-1_per_GPa": 0.3, "kinetic_energy_and_motion": "O 98%"}, {"frequency_cm-1": 281, "symmetry": "A1", "allowed_in": "Raman and infrared", "gruneisen_parameter": -0.91, "slope_cm-1_per_GPa": -2.3, "kinetic_energy_and_motion": "O 75%, Zr 23%"}, {"frequency_cm-1": 293, "symmetry": "B2", "allowed_in": "Raman", "gruneisen_parameter": -0.07, "slope_cm-1_per_GPa": -0.2, "kinetic_energy_and_motion": "O 100%"}, {"frequency_cm-1": 305, "symmetry": "B1", "allowed_in": "Raman", "gruneisen_parameter": 0.57, "slope_cm-1_per_GPa": 1.6, "kinetic_energy_and_motion": "O 77%, Zr 20%"}, {"frequency_cm-1": 329, "symmetry": "E", "allowed_in": "Raman and infrared", "gruneisen_parameter": 0.57, "slope_cm-1_per_GPa": 1.7, "kinetic_energy_and_motion": "Zr 73%, O 19%"}, {"frequency_cm-1": 343, "symmetry": "A1", "allowed_in": "Raman and infrared", "gruneisen_parameter": 0.09, "slope_cm-1_per_GPa": 0.3, "kinetic_energy_and_motion": "O 72%, Ti 25%; bends TiO₅ groups"}, {"frequency_cm-1": 371, "symmetry": "E", "allowed_in": "Raman and infrared", "gruneisen_parameter": 0.07, "slope_cm-1_per_GPa": 0.2, "kinetic_energy_and_motion": "Ti 50%, O 33%"}, {"frequency_cm-1": 408, "symmetry": "E", "allowed_in": "Raman and infrared", "gruneisen_parameter": 0.61, "slope_cm-1_per_GPa": 2.2, "kinetic_energy_and_motion": "O 97%"}, {"frequency_cm-1": 431, "symmetry": "B2", "allowed_in": "Raman", "gruneisen_parameter": -0.01, "slope_cm-1_per_GPa": 0.0, "kinetic_energy_and_motion": "O 100%; bends TiO₅ groups"}, {"frequency_cm-1": 471, "symmetry": "E", "allowed_in": "Raman and infrared", "gruneisen_parameter": 1.73, "slope_cm-1_per_GPa": 7.2, "kinetic_energy_and_motion": "O 98%; stretches Ti–O antisymmetrically"}, {"frequency_cm-1": 499, "symmetry": "B1", "allowed_in": "Raman", "gruneisen_parameter": 2.1, "slope_cm-1_per_GPa": 9.3, "kinetic_energy_and_motion": "O 98%; stretches Ti–O antisymmetrically"}, {"frequency_cm-1": 539, "symmetry": "A1", "allowed_in": "Raman and infrared", "gruneisen_parameter": null, "slope_cm-1_per_GPa": null, "kinetic_energy_and_motion": "O 93%; stretches Zr–O"}, {"frequency_cm-1": 555, "symmetry": "E", "allowed_in": "Raman and infrared", "gruneisen_parameter": 1.85, "slope_cm-1_per_GPa": 9.1, "kinetic_energy_and_motion": "O 95%; stretches Zr–O"}, {"frequency_cm-1": 565, "symmetry": "A1", "allowed_in": "Raman and infrared", "gruneisen_parameter": null, "slope_cm-1_per_GPa": null, "kinetic_energy_and_motion": "O 91%; stretches Zr–O"}, {"frequency_cm-1": 602, "symmetry": "B1", "allowed_in": "Raman", "gruneisen_parameter": 1.55, "slope_cm-1_per_GPa": 8.3, "kinetic_energy_and_motion": "O 92%; stretches Zr–O"}, {"frequency_cm-1": 636, "symmetry": "A1", "allowed_in": "Raman and infrared", "gruneisen_parameter": 0.65, "slope_cm-1_per_GPa": 3.7, "kinetic_energy_and_motion": "O 87%; stretches Ti–O"}, {"frequency_cm-1": 772, "symmetry": "A1", "allowed_in": "Raman and infrared", "gruneisen_parameter": 0.78, "slope_cm-1_per_GPa": 5.3, "kinetic_energy_and_motion": "O 96%; stretches Zr–O"}, {"frequency_cm-1": 775, "symmetry": "B1", "allowed_in": "Raman", "gruneisen_parameter": 1.32, "slope_cm-1_per_GPa": 9.1, "kinetic_energy_and_motion": "O 99%; stretches Zr–O"}, {"frequency_cm-1": 820, "symmetry": "A1", "allowed_in": "Raman and infrared", "gruneisen_parameter": 0.43, "slope_cm-1_per_GPa": 3.2, "kinetic_energy_and_motion": "O 90%; stretches Zr–O"}], "bulk_modulus_GPa": 113, "percent_change_of_axes_for_1_percent_of_volume": {"a": 0.18, "c": 0.65}}, "structure": {"cell": {"a": 8.148, "c": 8.56}, "sites": [["Pb", "8c", 0.2385, 0.2385, 0], ["Zr", "2a", 0, 0, 0.2901], ["Zr", "4b", 0, 0.5, 0.2836], ["Ti", "2a", 0, 0, 0.774], ["O", "2a", 0, 0, 0.0598], ["O", "2a", 0, 0, 0.57], ["O", "4b", 0, 0.5, 0.0535], ["O", "8d", 0.2405, 0, 0.8204], ["O", "8d", 0.2511, 0, 0.3276]], "relaxed_in": "r²SCAN", "starting_structure": "an ordered model of a disordered alloy, made by putting other elements into a structure from the Materials Project or the Crystallography Open Database and relaxing it with the learned potential PET-OMat"}, "ground_state": {"method": "r²SCAN", "program": "dft", "energy_above_hull_meV_per_atom": 40, "magnetic_order": "none"}, "notes_on_the_results": {"notes": ["The lines at 539 and 565 cm⁻¹ move too unevenly on the two sides to have a single slope. Squeezing and stretching give Grüneisen parameters of 1.53 and 0.74 at 539 cm⁻¹; 0.71 and 0.30 at 565 cm⁻¹. Any other figure for such a line is the mean of the two sides', and counts as no value.", "The lowest frequency is too near zero to tell whether the crystal would distort, since for such a vibration a real one under 60 cm⁻¹ can't be told from an imaginary one.", "Its harmonic spectrum, by frozen waves, has a mode of 60i cm⁻¹ at Γ, so the crystal may distort at 0 K, and all of this is for the undistorted structure.", "The remaining notes are on the crystal's structure and ground state.", "Another structure of this formula, one from the Materials Project in space group Pm, lies 9 meV per atom below the crystal."]}, "run_times": {"this_property": ["r²SCAN relaxation in a fixed cell, 7 runs (20 atoms, 192 k-points): from 14 s (2 steps) to 38 s (7 steps) on 16 vCPUs (AMD EPYC), summing to 3.0 min.", "r²SCAN DFPT Γ-point phonons with their ground state, 3 runs (20 atoms, 4×4×4 k-mesh): 61 to 66 s each on 16 vCPUs (AMD EPYC), summing to 3.2 min.", "Together these used 99 vCPU-minutes."]}}